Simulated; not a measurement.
{"formula": "CuWO4", "space_group": "P2/c", "property": "core-level binding energy in X-ray photoemission", "of": {"line": "W 4f7/2"}, "method": {"name": "HSE06 without the valence electrons' spin–orbit coupling, with a core electron taken out of one atom in a supercell of 96 atoms, and the valence electrons relaxed (ΔSCF)", "program": "dft", "known_error": "In our tests without moments, this calculation in HSE06 put 15 measured lines of elements past Ti too low by 0.4 to 2.8 eV, so only differences between one element's crystals should be set against measurements."}, "notes": ["The spins were started in the crystal's antiferromagnetic order.", "Counted from the valence band's top, an energy tells as much of that top as of the atom's charge, and a spectrum that is counted from the Fermi level would lie higher.", "The energies are the calculation's own, with no measured line to set their scale. In the supercell, the DFT code's search for a lower state of the electrons was off. Satellites, vibrations and surfaces are left out.", "The remaining notes are on the crystal's structure and ground state.", "r²SCAN can choose the wrong magnetic order, or give one to a crystal that really has none."], "caution": "The crystal's structure or ground state is in some doubt; see the notes after the results.", "values": {"binding_energy_from_the_valence_band_top_eV": 32.46, "counted_from": "the valence band's top"}, "structure": {"cell": {"a": 4.684, "b": 5.508, "c": 5.075, "beta": 95.3}, "sites": [["Cu", "2e", 0, 0.1641, 0.25], ["W", "2f", 0.5, 0.6853, 0.25], ["O", "4g", 0.2495, 0.1089, 0.8691], ["O", "4g", 0.2804, 0.3924, 0.4205]], "relaxed_in": "r²SCAN", "starting_structure": "a calculated one from the Materials Project"}, "ground_state": {"method": "r²SCAN", "program": "dft", "energy_above_hull_meV_per_atom": 16, "magnetic_order": "antiferromagnetic"}, "notes_on_the_results": {"notes": ["The same calculation in plain r²SCAN gives 33.90 eV. Part of that difference is the core's own, and alike in all of the element's crystals.", "The hole leaves the supercell charged. The DFT code adds 0.33 eV for its periodic images, with the electrons' permittivity of 5.5 to 6.5 that it gives in PBEsol+U.", "The remaining notes are on the crystal's structure and ground state.", "Another structure of this formula, a measured one (COD 2101692) in space group P-1, lies 11 meV per atom below the crystal.", "Without a U, the gap in r²SCAN of a compound with moments on an open d shell can be several times too narrow."]}, "run_times": {"this_property": ["HSE06 single point (24 atoms, 30 k-points, spin-polarised): 41 s on 16 vCPUs (AMD EPYC).", "PBEsol+U DFPT permittivity and Born charges with their ground state (24 atoms, 128 k-points, further k-points of its own for the field's response, spin-polarised): 83 s on 16 vCPUs (AMD EPYC).", "pydefect, image-charge correction: 2 s on 4 vCPUs (AMD EPYC).", "HSE06 ΔSCF core-level binding energy from a ground state and a core-hole run (96 atoms, 8 k-points, spin-polarised): 64 min on 32 vCPUs (Intel Xeon).", "r²SCAN single point (24 atoms, 32 k-points, spin-polarised): 14 s on 16 vCPUs (AMD EPYC).", "r²SCAN ΔSCF core-level binding energy from a ground state and a core-hole run (96 atoms, 8 k-points, spin-polarised): 6.3 min on 16 vCPUs (AMD EPYC).", "Together these used 36 vCPU-hours."]}}